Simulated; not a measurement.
{"material": "Nb(110) on HfSi(210) (FeB structure)", "family": "metal films on ceramics with which they would react", "design": {"metal": "Nb(110)", "substrate": "HfSi(210)"}, "interface": "Nb(110) on HfSi(210) (FeB structure)", "metal_structure": "bcc", "model": "A clean film on a clean face, at 0 K. It is strained to a common cell with at least six of its atoms to a layer, and never to a smaller one or a multiple of that, even where the two lattices match, so it usually meets the face at many different sites. The work of adhesion is the work to part them, or twice the metal's surface energy if that is less. The contact angle follows from it by the Young–Dupré equation.", "method": "r²SCAN+rVV10 with PAW at 450 eV, in the DFT code. The learned potential PET-MAD searched for the face's reconstruction and the film's placing, and DFT relaxed the lowest that it found, with the ceramic's lower half held and the film's outer layers rigid. There is no dipole correction. Each material's crystal and surface energy, and an insulator's band edges, were calculated once beforehand, and aren't among this design's timed runs.", "check_against_measurements": {"summary": "This method failed its check. On 45 pairs that would react, changes in the work of adhesion were 1.3 J/m² from those of liquid drops, mostly read at second hand, where 0.45 was allowed and predicting none gives 0.94. Under half of the large changes had the right sign. The drops' works were divided by 0.78, for temperature. A real drop lies on the products of its reaction, while this film lies on the unreacted crystal. The angle was not scored, and the height and any barrier are unchecked.", "properties": {}}, "work_of_adhesion_J_per_m2": 3.87, "work_to_part_J_per_m2": 3.87, "work_to_part_before_sides_relax_J_per_m2": 4.29, "work_to_part_by_PET_MAD_J_per_m2": 3.64, "given_back_as_sides_relax_J_per_m2": {"film": 0.27, "ceramic": 0.15}, "contact_angle_degrees": 56, "metal_surface_energy_J_per_m2": 2.48, "ceramic_surface_energy_mean_of_both_faces_J_per_m2": 1.83, "first_layer_above_highest_ceramic_atom_angstrom": 1.92, "first_layer_to_nearest_ceramic_atom": {"Nb–Si": {"least_angstrom": 2.55, "mean_angstrom": 2.68, "film_atoms": 7, "film_atoms_near_the_least": 7, "near_means_within_angstrom": 0.35}, "Nb–Hf": {"least_angstrom": 2.8, "mean_angstrom": 3.03, "film_atoms": 7, "film_atoms_near_the_least": 6, "near_means_within_angstrom": 0.35}}, "in_the_top_angstrom_of_a_cell_of_the_bare_face": "4 Si and 4 Hf", "area_angstrom2": 53.1, "film_principal_strains": [0.0584, -0.0671], "angle_as_laid_between_film_shortest_in_plane_bond_and_face_shortest_repeat_degrees": 33.0, "k_mesh": [5, 3, 1], "crystals": ["HfSi is indexed in Pnma, with a = 6.851 Å, b = 3.763 Å, c = 5.215 Å, as DFT relaxed it. It started from the Crystallography Open Database's entry 1538648, which PET-MAD relaxed first."], "structure_relaxed_by_PET_MAD": {"cell_angstrom": [[0.0, 5.215, 0.0], [-10.178, 0.0, 0.0], [0.0, 0.0, 28.794]], "elements": ["Si", "Si", "Hf", "Hf", "Hf", "Hf", "Si", "Si", "Si", "Si", "Hf", "Hf", "Hf", "Hf", "Si", "Si", "Si", "Si", "Hf", "Hf", "Hf", "Hf", "Si", "Si", "Si", "Si", "Hf", "Hf", "Hf", "Hf", "Si", "Si", "Nb", "Nb", "Nb", "Nb", "Nb", "Nb", "Nb", "Nb", "Nb", "Nb", "Nb", "Nb", "Nb", "Nb", "Nb", "Nb", "Nb", "Nb", "Nb", "Nb", "Nb", "Nb", "Nb", "Nb", "Nb", "Nb", "Nb", "Nb"], "positions_angstrom": [[-3.288, 1.847, 5.501], [-8.377, 0.76, 5.5], [-0.654, 1.968, 5.914], [-5.743, 0.638, 5.914], [-2.696, 4.55, 6.354], [-7.785, 3.272, 6.354], [-5.093, 3.299, 6.201], [-0.004, 4.522, 6.202], [-6.068, 1.926, 8.158], [-0.979, 0.681, 8.158], [-8.472, 0.647, 8.307], [-3.383, 1.96, 8.307], [-5.453, 4.559, 8.819], [-0.364, 3.264, 8.819], [-7.851, 3.334, 8.979], [-2.762, 4.489, 8.979], [-8.78, 1.885, 10.678], [-3.689, 0.733, 10.704], [-1.008, 0.648, 10.854], [-6.091, 1.973, 10.844], [-8.139, 4.568, 11.371], [-3.044, 3.265, 11.433], [-0.352, 3.295, 11.493], [-5.436, 4.518, 11.498], [-1.298, 1.96, 13.289], [-6.382, 0.675, 13.221], [-3.702, 0.63, 13.459], [-8.77, 1.971, 13.403], [-0.651, 4.621, 13.755], [-5.796, 3.197, 13.773], [-3.093, 3.325, 14.272], [-8.158, 4.587, 14.11], [-6.574, 6.13, 15.882], [-5.024, 4.025, 16.335], [-3.722, 6.967, 16.288], [-9.475, 5.486, 16.238], [-8.041, 3.159, 16.227], [-12.371, 4.736, 16.322], [-11.032, 7.624, 15.949], [-5.907, 7.609, 18.582], [-4.416, 5.389, 18.628], [-2.944, 3.163, 18.618], [-8.771, 6.877, 18.569], [-7.313, 4.649, 18.552], [-11.644, 6.176, 18.605], [-10.234, 3.89, 18.566], [-6.595, 6.129, 20.963], [-5.141, 3.894, 20.963], [-3.687, 6.874, 20.963], [-9.503, 5.384, 20.963], [-8.049, 3.149, 20.963], [-12.411, 4.639, 20.963], [-10.957, 7.619, 20.963], [-5.868, 7.619, 23.294], [-4.414, 5.384, 23.294], [-2.96, 3.149, 23.294], [-8.776, 6.874, 23.294], [-7.322, 4.639, 23.294], [-11.684, 6.129, 23.294], [-10.23, 3.894, 23.294]]}, "structure_relaxed_by_DFT": {"cell_angstrom": [[0.0, 5.215, 0.0], [-10.178, 0.0, 0.0], [0.0, 0.0, 28.794]], "elements": ["Si", "Si", "Hf", "Hf", "Hf", "Hf", "Si", "Si", "Si", "Si", "Hf", "Hf", "Hf", "Hf", "Si", "Si", "Si", "Si", "Hf", "Hf", "Hf", "Hf", "Si", "Si", "Si", "Si", "Hf", "Hf", "Hf", "Hf", "Si", "Si", "Nb", "Nb", "Nb", "Nb", "Nb", "Nb", "Nb", "Nb", "Nb", "Nb", "Nb", "Nb", "Nb", "Nb", "Nb", "Nb", "Nb", "Nb", "Nb", "Nb", "Nb", "Nb", "Nb", "Nb", "Nb", "Nb", "Nb", "Nb"], "positions_angstrom": [[-3.288, 1.847, 5.501], [-8.377, 0.76, 5.5], [-0.654, 1.968, 5.914], [-5.743, 0.638, 5.914], [-2.696, 4.55, 6.354], [-7.785, 3.272, 6.354], [-5.093, 3.299, 6.201], [-0.004, 4.522, 6.202], [-6.068, 1.926, 8.158], [-0.979, 0.681, 8.158], [-8.472, 0.647, 8.307], [-3.383, 1.96, 8.307], [-5.453, 4.559, 8.819], [-0.364, 3.264, 8.819], [-7.851, 3.334, 8.979], [-2.762, 4.489, 8.979], [-8.814, 1.872, 10.675], [-3.721, 0.737, 10.702], [-1.045, 0.663, 10.856], [-6.131, 1.954, 10.857], [-8.192, 4.558, 11.353], [-3.091, 3.273, 11.397], [-0.405, 3.299, 11.482], [-5.493, 4.505, 11.488], [-1.358, 1.941, 13.273], [-6.446, 0.677, 13.22], [-3.776, 0.642, 13.431], [-8.839, 1.961, 13.385], [-0.715, 4.602, 13.734], [-5.866, 3.202, 13.755], [-3.163, 3.347, 14.227], [-8.226, 4.586, 14.093], [-6.634, 6.127, 15.886], [-5.047, 4.054, 16.29], [-3.777, 6.999, 16.242], [-9.52, 5.505, 16.199], [-8.105, 3.134, 16.192], [-12.433, 4.782, 16.264], [-11.099, 7.628, 15.944], [-5.93, 7.621, 18.541], [-4.444, 5.387, 18.57], [-2.977, 3.167, 18.58], [-8.801, 6.884, 18.551], [-7.357, 4.644, 18.498], [-11.668, 6.177, 18.564], [-10.27, 3.902, 18.506], [-6.602, 6.126, 20.892], [-5.148, 3.891, 20.892], [-3.694, 6.871, 20.892], [-9.51, 5.381, 20.892], [-8.056, 3.146, 20.892], [-12.418, 4.636, 20.892], [-10.964, 7.616, 20.892], [-5.874, 7.616, 23.222], [-4.42, 5.381, 23.222], [-2.967, 3.146, 23.222], [-8.782, 6.871, 23.222], [-7.328, 4.636, 23.222], [-11.69, 6.126, 23.222], [-10.236, 3.891, 23.222]]}, "notes_on_the_results": {"warnings": ["The ceramic itself would cleave for less than the work of adhesion, at 3.65 J/m².", "By PET-MAD's energies of known phases, these two would react, by 0.16 eV an atom. This is their contact before any new phase has grown."]}, "run_times": ["search of a film's placings with PET-MAD (60 atoms): 34 s on 16 vCPUs (Intel Xeon).", "r²SCAN+rVV10 relaxation of a slab, 5 runs (28 to 60 atoms): 26 to 145 s each on 16 vCPUs (AMD EPYC)."]}